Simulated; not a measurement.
{"formula": "BiVO4", "space_group": "I4_1/a", "property": "point defect", "of": {"defect": "interstitial V"}, "method": {"name": "HSE06 supercell at one k-point, with the atoms held where r²SCAN left them after a search in PBEsol, and corrected for its size", "program": "VASP 6.6.1, with our DFT code for the band gap and the permittivities, and pydefect 0.10.1 for the correction", "known_error": "This sort of defect wasn't checked systematically, but donors' levels deeper than 0.1 eV were 0.3 eV from measured ones on average, and anion vacancies' 0.5 eV."}, "notes": ["Charges from +5 to −1 were calculated, in a supercell of 60 atoms whose images lie 10.0 Å apart. There, at one mean-value k-point, away from Γ, VASP relaxed 25 defect structures with PBEsol, and then, with r²SCAN, the best at each charge that the defect held. A relaxation stops, often at its first step in the second functional, once it is predicted to gain under 4 meV more in the first or 8 meV in the second, and that gain is counted. One that runs out of steps may have up to 50 meV left. The size correction (after Kumagai and Oba) uses a static permittivity of 67 to 90 by axis.", "Only its likeliest places were calculated, so a lower one may have been missed. Only the nearest neighbours are listed, so longer bonds may be left out.", "In such a compound of Bi and V, HSE06's gap may be too wide as well as too narrow, and the levels' depths err with it.", "The remaining notes are on the crystal's structure and ground state.", "With spin–orbit coupling a gap in r²SCAN is usually too narrow, so it needn't be nearer the real one than the gap without."], "caution": "Some of these results are doubtful; see the notes after them.", "structure": {"origin_choice": 2, "cell": {"a": 5.121, "c": 11.621}, "sites": [["Bi", "4a", 0, 0.25, 0.125], ["V", "4b", 0, 0.25, 0.625], ["O", "16f", 0.1391, 0.0011, 0.7037]], "relaxed_in": "r²SCAN", "starting_structure": "a calculated one from the Materials Project"}, "values": {"host_band_gap_eV": 3.29, "stable_charges": [5, 4, 3, 2, 0], "transition_levels": [{"charges": "+5/+4", "above_valence_band_eV": 1.17, "below_conduction_band_eV": 2.11}, {"charges": "+4/+3", "above_valence_band_eV": 1.64, "below_conduction_band_eV": 1.65}, {"charges": "+3/+2", "above_valence_band_eV": 1.91, "below_conduction_band_eV": 1.38}, {"charges": "+2/0", "above_valence_band_eV": 2.25, "below_conduction_band_eV": 1.04}]}, "ground_state": {"method": "r²SCAN", "program": "our DFT code", "energy_above_hull_meV_per_atom": 0, "magnetic_order": "none"}, "notes_on_the_results": {"notes": ["VASP then ran HSE06 on six of the defect's structures and on the perfect cell, with the atoms held. Those are the states that were stable in r²SCAN or might become so, and the hybrid hasn't tested any other charge. The valence-band top is the perfect cell's highest level, moved by r²SCAN's step from its k-point to the true top, and the gap of 3.3 eV is HSE06's by our DFT code. These values leave out spin–orbit coupling, which narrows the ground state's gap by 0.14 eV.", "As the Fermi level rises through the gap, the defect's charge goes from +5 to +4, then +3, then +2, then 0. (+5/+4) lies 1.17 eV above the valence-band top and 2.11 eV below the conduction-band bottom. (+4/+3) lies 1.64 eV above the valence-band top and 1.65 eV below the conduction-band bottom. (+3/+2) lies 1.91 eV above the valence-band top and 1.38 eV below the conduction-band bottom. (+2/0) lies 2.25 eV above the valence-band top and 1.04 eV below the conduction-band bottom. It takes more than one electron at once (negative U), and there the charge +1 lies 0.21 eV higher. No negative state was found to be stable in the gap.", "Counting from the valence-band top, the study from r²SCAN's energies, in the same gap, has (+5/+4) at 1.52 eV; (+4/+3) at 1.71 eV; (+3/+2) at 1.97 eV; (+2/+1) at 2.45 eV; (+1/0) at 2.62 eV.", "At a charge of +3, with two unpaired electrons and 84% of the atoms' spin on one V, it has 6 O at 1.92 to 2.04 Å. At a charge of +2, with three unpaired electrons and 89% of the atoms' spin on two V, it has 6 O at 1.95 to 2.06 Å. At a charge of +4, with one unpaired electron and 90% of the atoms' spin on one V, it has 6 O at 1.84 to 2.10 Å. At a charge of +5, it has 6 O at 1.78 to 2.05 Å. At a charge of 0, with three unpaired electrons and 93% of the atoms' spin on four V, it has 6 O at 1.97 to 2.09 Å.", "At a charge of 0, HSE06 leaves a force of 1.3 eV/Å, net of any in the perfect cell, on an atom, so that state might gain up to some tenths of an eV by relaxing.", "Where V has a partly filled d or f shell, its levels are less sure, since its structures and spins are r²SCAN's, and a hybrid too can misplace such a shell. At a charge of +5 the correction for the cell's size is 1.4 eV. It takes the charge as a point, and hasn't been tested here at so high a charge, so what rests on that state is less sure than usual.", "The remaining notes are on the crystal's structure and ground state.", "The crystal's relaxation began in space group C2/c with 12 atoms in the primitive cell, and ended within 0.03 Å of the higher symmetry of space group I4_1/a.", "Without spin–orbit coupling, a wide gap in r²SCAN of an oxide of Bi is typically within about 10% of the measured edge of absorption."]}, "run_times": {"this_property": ["Our DFT code, r²SCAN single point, 2 runs (12 atoms): 6 s (75 k-points) and 16 s (256 k-points) on 4 vCPUs (AMD EPYC).", "Our DFT code, r²SCAN single point with band energies (12 atoms, 75 k-points, bands at 125 k-points): 9 s on 16 vCPUs (AMD EPYC).", "Our DFT code, r²SCAN single point with band energies (12 atoms, 128 k-points, bands at 4 k-points): 12 s on 4 vCPUs (AMD EPYC).", "Our DFT code, HSE06 single point with band energies (12 atoms, 75 k-points, bands at 7 k-points): 92 s on 16 vCPUs (AMD EPYC).", "Our DFT code, r²SCAN DFPT Γ-point phonons, permittivity and Born charges with their ground state (12 atoms, 96 k-points, further k-points of its own for the field's response): 28 s on 16 vCPUs (AMD EPYC).", "Our DFT code, r²SCAN DFPT Γ-point phonons with their ground state (12 atoms, 384 k-points): 54 s on 16 vCPUs (AMD EPYC).", "pydefect, finite-size charge corrections, 34 runs: 2 to 5 s each on 4 vCPUs, summing to 86 s.", "Its runs, timed or not, include those on the perfect crystal, and the semilocal search for the defect's structures."]}}